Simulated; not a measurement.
{"formula": "BiGaTe", "space_group": "Pm", "property": "refractive index and optical absorption", "method": {"name": "r²SCAN with spin–orbit coupling, by independent particles, with the shift that would give HSE06's gap without the coupling, and without excitons, local fields or phonons", "program": "dft", "known_error": "In our tests it missed 15 measured gaps of compounds of Tl, Pb or Bi by 0.4 eV on average, mostly too low, and eight refractive indices were 4% too high."}, "notes": ["Each transition is smeared by 0.1 eV, which limits how well an onset is placed.", "The remaining notes are on the crystal's structure and ground state.", "The ground state's two gaps alone don't show whether spin–orbit coupling has inverted the bands.", "Without spin–orbit coupling, the gap in r²SCAN+rVV10 of a compound of Pb, Bi or Po can be far wider than the real one, as it is in PbTe and Bi₂Te₃.", "With spin–orbit coupling a gap in r²SCAN+rVV10 is usually too narrow, unless the bands are inverted, so it needn't be nearer the real one than the gap without."], "caution": "Some of these results are doubtful; see the notes after them.", "values": {"refractive_index_at_long_wavelengths": 3.41, "electronic_permittivity": 11.6, "refractive_index_at_589_nm": 3.85, "refractive_index_at_589_nm_by_polarisation": {"along b": 3.79, "at 32° from c": 3.78, "at 49° from a": 4.0}, "birefringence_at_long_wavelengths": 0.518, "birefringence_at_589_nm": 0.219, "abbe_number": null, "onset_of_direct_absorption_at_1_per_μm_eV": 0.91, "onset_above_band_gap_eV": 0.17, "onset_of_direct_absorption_at_10_per_μm_eV": 1.69, "direct_absorption_at_589_nm_per_μm": 20, "efficiency_of_an_ideal_solar_cell_0.5_μm_thick_by_direct_absorption_percent": 21.2}, "structure": {"cell": {"a": 6.856, "b": 4.163, "c": 7.632, "beta": 106.73}, "sites": [["Bi", "1a", 0, 0, 0], ["Bi", "1b", 0.3189, 0.5, 0.0157], ["Ga", "1a", 0.0438, 0, 0.3646], ["Ga", "1b", 0.5022, 0.5, 0.3856], ["Te", "1a", 0.4261, 0, 0.5795], ["Te", "1b", 0.9066, 0.5, 0.5156]], "relaxed_in": "r²SCAN+rVV10", "starting_structure": "a calculated one from the Alexandria database"}, "ground_state": {"method": "r²SCAN+rVV10", "program": "dft", "energy_above_hull_meV_per_atom": 50, "magnetic_order": "none"}, "notes_on_the_results": {"notes": ["Every transition is moved up by 0.25 eV, which without the coupling would make the least direct gap 1.40 eV, as in HSE06. The coupling narrows r²SCAN's least direct gap by 0.51 eV, to 0.64 eV, which the shift makes 0.89 eV. It narrows r²SCAN's band gap by 0.55 eV, and the same change turns the 1.29 eV in HSE06 into 0.74 eV.", "Some polarisation reaches 1 per μm at 0.89 eV, and at 1.25 eV all of them do, a spread of 0.37 eV. The first polarisation lies along b and the last at 42° from a, 90° apart.", "Up to 8 eV, the mean ε₂, smoothed, has a peak of 13 at 4.0 eV.", "Light of 589 nm lies above the direct gap, so the index there is the real part of a complex one, which we haven't tested and which can change fast with the wavelength. The mean index doesn't rise from 656 nm to 486, where it is 3.89 and 3.73, so it has no Abbe number.", "Sunlight (AM1.5G) offers 58.3 mA/cm² above the band gap of 0.74 eV, of which a film 500 nm thick on a mirror, with no reflection at its front, absorbs 50.3 by direct transitions. With only the radiative loss of a perfect absorber with that gap, a film's efficiency would be 21.2%.", "Without the coupling, by the same functional and shift, absorption would reach 1 per μm at 1.58 eV, which is 0.29 eV above its band gap of 1.29 eV; the spread between polarisations would be 0.44 eV; at 589 nm the absorption would be 9.7 per μm and the index 4.11; a film's efficiency would be 24.6%.", "Local fields would lower the index and the absorption most for light polarised perpendicular to its layers. In our tests on four layered semiconductors, that index less the one within the layers was 0.2 to 0.6 too high, so a large birefringence may be half the real one, and a small one many times too small or of the wrong sign. The coupling could be strong enough here to have inverted the bands, which this crystal's symmetry wouldn't show. If it has, this isn't an ordinary insulator's spectrum.", "HSE06's own gap with the coupling is 0.60 eV, where this spectrum takes 0.74."]}, "run_times": {"this_property": ["r²SCAN single point, 2 runs (6 atoms): 10 s (50 k-points) and 20 s (180 k-points) on 4 vCPUs (AMD EPYC).", "r²SCAN single point with band energies, 4 runs (6 atoms, 50 k-points): from 11 s (bands at 11 k-points) to 31 s (bands at 113 k-points) on 4 vCPUs (AMD EPYC), summing to 79 s.", "HSE06 single point with band energies (6 atoms, 80 k-points, bands at 6 k-points): 35 s on 16 vCPUs (AMD EPYC).", "r²SCAN+SOC single point with band energies (6 atoms, 50 k-points, with a search for the band edges over many further k-points): 16 s on 16 vCPUs (AMD EPYC).", "r²SCAN+SOC ground state and band symmetries (6 atoms, 96 k-points): 42 s on 16 vCPUs (AMD EPYC).", "r²SCAN+SOC single point with independent-particle optics (6 atoms, 250 k-points, 2,000-point k-mesh for the optics, 74 empty bands): 23 min on 16 vCPUs (AMD EPYC).", "r²SCAN single point with independent-particle optics (6 atoms, 250 k-points, 2,000-point k-mesh for the optics, 37 empty bands): 2.9 min on 16 vCPUs (AMD EPYC).", "r²SCAN single point with independent-particle optics (6 atoms, 80 k-points, 37 empty bands): 4.7 min on 4 vCPUs (AMD EPYC).", "Together these used 7.8 vCPU-hours."]}}